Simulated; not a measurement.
{"formula": "YCo3Ga2", "space_group": "P6/mmm", "property": "phonon spectrum", "method": {"name": "harmonic phonons by finite displacements in r²SCAN", "program": "The DFT code for the forces and phonopy 4.13 for the interpolation, with our own scripts for the force constants and sums", "known_error": "In our tests on crystals that r²SCAN makes magnetic metals, the highest optical frequency at Γ, without any longitudinal shift, was typically 4% from the measured one and at worst 19% (12 crystals), but it gave a stable ferromagnet (hcp Co) a large imaginary mode in two programs."}, "notes": ["The force constants are from frozen waves at 4 distinct wavevectors, on a superlattice that is at least 7 Å across. One 10.5 Å across wasn't run, since it might have passed our limits on one calculation's memory, time or number of runs.", "The k-mesh stands for a supercell 40 Å across, and not the 48 or more that we aim at in a metal, to keep within our limits on one calculation's memory and time.", "The electrons are smeared by 0.15 eV, which weakens any anomaly that comes from the Fermi surface.", "On a superlattice under 10 Å across the displacements may be off by 5% or more, since it has few of the long waves on which they rest.", "The sums over the modes are given whether or not the crystal survives to each temperature, and leave out anharmonicity, thermal expansion, the electrons' part and the spins' part.", "The k-points can move a metal's low modes far: in our tests a denser mesh raised one by half in one metal, and made a large imaginary one real in another.", "An instability that the Fermi surface causes between the calculated wavevectors could be missed, as could a weak one to a uniform strain.", "The Debye temperature is that of a Debye spectrum with the same mean frequency, and can lie far from the usual one, which rests on the sound waves.", "The dispersion's lines are in the reciprocal axes of the conventional cell, and run from Γ up to the wave that doubles the primitive cell. A point with * is interpolated, which is least sure for the lowest branches, and can make a real mode imaginary. On a superlattice under 10 Å across, a low mode with * can be off by half or more, as one was in our test of HfVGe.", "The remaining notes are on the crystal's structure and ground state.", "A real form can lie above another if it is made at high pressure or temperature. DFT can also misrank two forms, as r²SCAN puts rutile above anatase, and hcp Co above bcc.", "r²SCAN puts the magnetic metals Cr, Fe and Co too low in energy beside many of their compounds, so one that has been made can seem unstable, most of all where that element is among its competing phases.", "r²SCAN can give a metal moments that are too large, or that the real one lacks, and can choose the wrong order."], "structure": {"cell": {"a": 8.781, "c": 3.992}, "sites": [["Y", "1a", 0, 0, 0], ["Y", "2d", "1/3", "2/3", 0.5], ["Co", "3f", 0.5, 0, 0], ["Co", "6l", 0.1856, 0.3712, 0], ["Ga", "6k", 0.3073, 0, 0.5]], "relaxed_in": "r²SCAN", "starting_structure": "a measured one from the Crystallography Open Database"}, "values": {"has_imaginary_modes": false, "highest_frequency_cm-1": 292, "optical_frequencies_at_gamma_cm-1": [77, 77, 85, 86, 97, 101, 101, 110, 114, 114, 131, 131, 136, 138, 138, 141, 141, 145, 145, 150, 150, 153, 157, 157, 157, 165, 165, 171, 175, 175, 201, 203, 206, 206, 206, 206, 208, 216, 219, 220, 220, 222, 222, 231, 231, 251, 251, 261, 275, 275, 290], "frequencies_at_zone_boundary_cm-1": {"M": [50, 56, 59, 63, 82, 84, 98, 99, 99, 99, 102, 104, 110, 113, 121, 130, 133, 137, 143, 146, 148, 149, 151, 157, 159, 160, 162, 162, 165, 168, 171, 171, 178, 185, 188, 195, 200, 203, 203, 208, 214, 222, 226, 226, 227, 234, 239, 246, 247, 249, 250, 277, 277, 290], "L": [73, 82, 93, 98, 101, 102, 104, 109, 111, 111, 114, 115, 120, 131, 132, 136, 137, 138, 140, 145, 148, 150, 155, 156, 161, 164, 165, 165, 167, 171, 172, 175, 178, 178, 183, 187, 189, 195, 196, 207, 208, 209, 227, 229, 232, 243, 249, 250, 264, 268, 275, 276, 284, 287], "A": [78, 85, 88, 88, 93, 93, 105, 105, 109, 111, 114, 114, 118, 134, 140, 140, 141, 141, 142, 144, 144, 158, 158, 159, 159, 159, 159, 162, 166, 167, 171, 175, 180, 180, 185, 185, 188, 188, 196, 207, 210, 211, 211, 240, 240, 240, 259, 259, 266, 266, 267, 267, 278, 292]}, "dispersion_cm-1": {"(ζ, 0, 0)": {"ζ = 0": [0, 0, 0, 77, 77, 85, 86, 97, 101, 101, 111, 114, 114, 131, 131, 136, 138, 138, 141, 141, 145, 145, 150, 150, 153, 157, 157, 157, 165, 165, 171, 175, 175, 201, 203, 206, 206, 206, 206, 208, 216, 219, 220, 220, 222, 222, 231, 231, 251, 251, 261, 275, 275, 290], "ζ = 1/4*": [28, 31, 56, 72, 81, 82, 85, 98, 100, 102, 102, 106, 112, 129, 133, 134, 138, 139, 140, 143, 145, 146, 150, 151, 156, 157, 157, 163, 164, 168, 169, 177, 180, 186, 193, 199, 201, 206, 207, 208, 216, 219, 221, 224, 225, 228, 237, 238, 249, 249, 258, 276, 276, 290], "ζ = 1/2": [50, 56, 59, 63, 82, 84, 98, 99, 99, 99, 102, 104, 110, 113, 121, 130, 133, 137, 143, 146, 148, 149, 151, 157, 159, 160, 162, 162, 165, 168, 171, 171, 178, 185, 188, 195, 200, 203, 203, 208, 214, 222, 226, 226, 227, 234, 239, 246, 247, 249, 250, 277, 277, 290]}, "(ζ, ζ, 0)": {"ζ = 0": [0, 0, 0, 77, 77, 85, 86, 97, 101, 101, 111, 114, 114, 131, 131, 136, 138, 138, 141, 141, 145, 145, 150, 150, 153, 157, 157, 157, 165, 165, 171, 175, 175, 201, 203, 206, 206, 206, 206, 208, 216, 219, 220, 220, 222, 222, 231, 231, 251, 251, 261, 275, 275, 290], "ζ = 1/3*": [56, 56, 62, 70, 70, 79, 93, 99, 99, 103, 103, 111, 116, 121, 121, 129, 129, 130, 146, 146, 152, 153, 154, 154, 155, 155, 164, 164, 164, 165, 167, 175, 175, 183, 183, 198, 204, 204, 205, 205, 214, 214, 227, 229, 229, 234, 245, 246, 246, 247, 247, 278, 278, 289], "ζ = 1/2": [50, 56, 59, 63, 82, 84, 98, 99, 99, 99, 102, 104, 110, 113, 121, 130, 133, 137, 143, 146, 148, 149, 151, 157, 159, 160, 162, 162, 165, 168, 171, 171, 178, 185, 188, 195, 200, 203, 203, 208, 214, 222, 226, 226, 227, 234, 239, 246, 247, 249, 250, 277, 277, 290]}, "(0, 0, ζ)": {"ζ = 0": [0, 0, 0, 77, 77, 85, 86, 97, 101, 101, 111, 114, 114, 131, 131, 136, 138, 138, 141, 141, 145, 145, 150, 150, 153, 157, 157, 157, 165, 165, 171, 175, 175, 201, 203, 206, 206, 206, 206, 208, 216, 219, 220, 220, 222, 222, 231, 231, 251, 251, 261, 275, 275, 290], "ζ = 1/4*": [59, 59, 81, 81, 84, 85, 98, 98, 101, 101, 120, 120, 120, 135, 136, 136, 138, 139, 139, 140, 148, 148, 148, 152, 152, 161, 161, 163, 163, 169, 170, 179, 179, 181, 182, 198, 198, 206, 206, 208, 208, 210, 216, 223, 223, 239, 239, 254, 267, 267, 272, 272, 272, 279], "ζ = 1/2": [78, 85, 88, 88, 93, 93, 105, 105, 109, 111, 114, 114, 118, 134, 140, 140, 141, 141, 142, 144, 144, 158, 158, 159, 159, 159, 159, 162, 166, 167, 171, 175, 180, 180, 185, 185, 188, 188, 196, 207, 210, 211, 211, 240, 240, 240, 259, 259, 266, 266, 267, 267, 278, 292]}}, "density_of_states": {"bin_width_cm-1": 20, "percent_of_modes": [0, 0, 1, 4, 8, 10, 10, 15, 13, 9, 10, 6, 5, 8, 2]}, "mean_frequency_cm-1": 168, "mean_frequency_by_element_cm-1": {"Y": 130, "Co": 182, "Ga": 167}, "debye_temperature_of_the_mean_frequency_K": 323, "widest_gap_cm-1": 0, "zero_point_energy_meV_per_atom": 31.3, "vibrational_free_energy_meV_per_atom": {"50 K": 31, "100 K": 28, "200 K": 10, "298 K": -19, "600 K": -150, "1000 K": -384}, "vibrational_entropy_J_per_K_mol_atoms": {"50 K": 2.6, "100 K": 10.2, "200 K": 23.5, "298 K": 32.6, "600 K": 49.5, "1000 K": 62.1}, "isochoric_heat_capacity_J_per_K_mol_atoms": {"50 K": 6.4, "100 K": 15.7, "200 K": 21.9, "298 K": 23.5, "600 K": 24.6, "1000 K": 24.8}, "isochoric_specific_heat_at_298_K_J_per_g_K": 0.348, "mean_on_site_force_constant_N_per_m": {"Y": 99, "Co": 126, "Ga": 130}, "rms_displacement_along_one_axis_at_298_K_Å": {"Y": 0.086, "Co": 0.078, "Ga": 0.08}, "rms_displacement_along_one_axis_at_0_K_Å": {"Y": 0.041, "Co": 0.042, "Ga": 0.041}, "rms_displacement_by_axis_at_298_K_Å": {"Y": {"c": 0.101, "perpendicular to c": 0.078}, "Co": {"c": 0.068, "perpendicular to c": 0.082}, "Ga": {"c": 0.07, "perpendicular to c": 0.085}}}, "ground_state": {"method": "r²SCAN", "program": "dft", "energy_above_hull_meV_per_atom": 76, "magnetic_order": "antiferromagnetic"}, "notes_on_the_results": {"notes": ["The zone's boundary is listed only where a wave doubles the cell. The softest mode there has 38% of its kinetic energy on Ga, 33% on Co and 29% on Y, and moves the atoms mostly perpendicular to c. Y moves furthest.", "The spectrum has no gap wider than 6 cm⁻¹.", "The forces are those of its calculated antiferromagnetic order at 0 K.", "The remaining notes are on the crystal's structure and ground state.", "Another structure of this formula, one built by analogy with a form of TbCo₃Ga₂, in space group P-62m, lies 21 meV per atom below the crystal."]}, "run_times": {"this_property": ["r²SCAN single point, 32 runs (spin-polarised): from 62 s (36 atoms, 180 k-points) to 25 min (72 atoms, 90 k-points) on 16 vCPUs, summing to 7.2 h.", "phonopy, phonon spectrum and thermal properties from given force constants (18 atoms): 2 s on 4 vCPUs (Intel Xeon).", "phonopy, phonon density of states from given force constants (18 atoms): 2 s on 4 vCPUs (Intel Xeon).", "phonopy, phonon dispersion from given force constants (18 atoms): 2 s on 4 vCPUs (Intel Xeon).", "Together these used 116 vCPU-hours."]}}